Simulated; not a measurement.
{"formula": "Sc5Co4Rh", "space_group": "P4/mmm", "property": "plasma frequency and Fermi velocity", "method": {"name": "r²SCAN", "program": "The DFT code and BoltzTraP2 26.3.1", "known_error": "In our tests on 28 metals, its plasma frequencies missed the measured ones by 13% in the median and were mostly too high, most of all in the magnets Fe and FeSn, at 1.7 and 2.6 times the measured."}, "notes": ["BoltzTraP2 interpolated the bands from 330 irreducible k-points. The sums over the Fermi surface are at 300 K, without spin–orbit coupling. The plasma frequency is Drude's, unscreened. All electrons are taken to have one mean free path λ, which isn't calculated. Correlations that make electrons heavier are left out.", "These are the figures of the magnetic order that is given, and can change much with that order.", "The remaining notes are on the crystal's structure and ground state.", "r²SCAN puts the magnetic metals Cr, Fe and Co too low in energy beside many of their compounds, so one that has been made can seem unstable, most of all where that element is among its competing phases.", "r²SCAN can give a metal moments that are too large, or that the real one lacks, and can choose the wrong order."], "caution": "The crystal's structure or ground state is in some doubt; see the notes after the results.", "structure": {"cell": {"a": 3.173, "c": 15.578}, "sites": [["Sc", "1a", 0, 0, 0], ["Sc", "2g", 0, 0, 0.1981], ["Sc", "2g", 0, 0, 0.3958], ["Co", "2h", 0.5, 0.5, 0.099], ["Co", "2h", 0.5, 0.5, 0.2972], ["Rh", "1d", 0.5, 0.5, 0.5]], "relaxed_in": "r²SCAN", "starting_structure": "a calculated one from the Alexandria database"}, "values": {"plasma_frequency_eV": 2.93, "rms_fermi_velocity_1e5_m_per_s": 4.28, "resistivity_times_mean_free_path_1e-16_ohm_m2": 26.0, "lowest_plasma_frequency_eV": 2.38, "highest_plasma_frequency_eV": 3.17, "resistivity_times_mean_free_path_along_best_axis_1e-16_ohm_m2": 21.6, "resistivity_times_mean_free_path_along_worst_axis_1e-16_ohm_m2": 44.1}, "ground_state": {"method": "r²SCAN", "program": "dft", "energy_above_hull_meV_per_atom": 1, "magnetic_order": "antiferromagnetic"}, "notes_on_the_results": {"notes": ["The plasma frequency is 3.17 eV in the ab plane and 2.38 along c, with a root mean square of 2.93. On their own k-mesh, these sums have 0.28 states per eV and atom at the Fermi level.", "The resistivity times λ is 21.6 × 10⁻¹⁶ Ω m² in the ab plane and 44.1 along c, with a harmonic mean of 26.0.", "The remaining notes are on the crystal's structure and ground state.", "Against the structure on which the magnetic orders were first compared, the lowest one's relaxation strains the crystal by up to 1.6%."]}, "run_times": {"this_property": ["r²SCAN single point with band energies, 5 runs (10 atoms, 576 k-points, spin-polarised): from 23 s (bands at 63 k-points) to 65 s (bands at 320 k-points) on 16 vCPUs (AMD EPYC), summing to 3.5 min.", "BoltzTraP2, band interpolation and Boltzmann transport, 3 runs (10 atoms): from 4 s (12 bands, 63 irreducible k-points) to 5 s (12 bands, 330 irreducible k-points) on 4 vCPUs (AMD EPYC), summing to 14 s.", "Together these used 57 vCPU-minutes."]}}